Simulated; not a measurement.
{"formula": "In2S3", "space_group": "R-3c", "property": "point defect", "of": {"defect": "Cl on S's site"}, "method": {"name": "r²SCAN supercell at one k-point, searched from several starting structures in PBEsol, corrected for its size, and set against HSE06's band edges", "program": "VASP 6.6.1, with our DFT code for the band edges and the permittivity, and pydefect 0.10.1 for the correction", "known_error": "Twenty donors' levels were 0.15 eV from measured ones on average, but the seven deeper than 0.1 eV were 0.4 off and the worst 1.4; formation energies were 0.5 eV off for Schottky and Frenkel pairs, nearly all in halides, and a like calculation of neutral oxygen vacancies was 0.8 eV off."}, "notes": ["Charges from +1 to −1 were calculated, in a supercell of 50 atoms whose images lie 9.6 Å apart. There, at one mean-value k-point, away from Γ, VASP relaxed eight defect structures with PBEsol, and then, with r²SCAN, the best at each charge that the defect held. A relaxation stops, often at its first step in the second functional, once it is predicted to gain under 4 meV more in the first or 8 meV in the second, and that gain is counted. One that runs out of steps may have up to 50 meV left. The size correction (after Kumagai and Oba) uses a static permittivity of 17 to 22 by axis.", "Only the nearest neighbours are listed, so longer bonds may be left out.", "The remaining notes are on the crystal's structure and ground state.", "The measured crystal that matches it was made under high pressure, and may be only metastable at normal pressure.", "A real form can lie above another if it is made at high pressure or temperature. DFT can also misrank two forms, as r²SCAN puts rutile above anatase, and hcp Co above bcc."], "caution": "Some of these results are doubtful; see the notes after them.", "structure": {"cell": {"a": 6.6, "c": 17.729}, "sites": [["In", "12c", 0, 0, 0.1456], ["S", "18e", 0.2996, 0, 0.25]], "relaxed_in": "r²SCAN", "starting_structure": "a measured one from the Crystallography Open Database"}, "values": {"host_band_gap_eV": 1.39, "stable_charges": [1, 0], "further_charges_may_be_stable": true, "transition_levels": [{"charges": "+1/0", "above_valence_band_eV": 1.39, "below_conduction_band_eV": 0.0, "kind": "shallow donor"}], "formation_energy_with_fermi_level_at_valence_band_top_eV": {"+1": -1.37, "0": 0.02}, "formation_energy_with_fermi_level_in_mid_gap_eV": -0.67, "growth_for_these_energies": {"favours_the_defect": "most", "chemical_potentials_from_elements_at_0_K_eV": {"Cl": -1.7, "S": -0.81}, "in_equilibrium_with": ["solid In₁₁S₁₆ from the Materials Project", "solid InSCl from Alexandria"]}}, "ground_state": {"method": "r²SCAN", "program": "our DFT code", "energy_above_hull_meV_per_atom": 21, "magnetic_order": "none"}, "notes_on_the_results": {"notes": ["Aligned by the mean electrostatic potential, HSE06's valence-band top lies 0.36 eV below r²SCAN's, and its conduction-band bottom 0.02 eV above r²SCAN's, whose gap is 1.01 eV with the supercell's settings. Unless it is said below, a deep level stays put while those edges move, so its depth changes by that edge's shift.", "The level (+1/0) is shallow: no deeper state of its electron was found by a search that began in PBEsol, and a hydrogen-like model with a calculated band mass of 0.12 free-electron masses binds it by under 0.01 eV.", "At a charge of +1, it has 4 In at 2.69 to 2.97 Å, where S had 4 In at 2.57 to 2.71 Å.", "At a charge of −1 the extra electrons spread widely from each of the search's usual starting structures that settled in PBEsol, whose conduction band lies too low. So four distorted starting structures were relaxed again at a k-point where that band lies 0.32 eV higher. None gave a settled structure with those electrons localised in the gap. A DX centre isn't ruled out.", "Cl₂ is taken as no richer than at 1000 K and 1 bar, and all else is at 0 K. With the Fermi level less than 1.37 eV above the valence-band top its energy is below zero, so it would form until it had pushed the Fermi level back.", "The remaining notes are on the crystal's structure and ground state.", "The crystal lies 21 meV per atom above another structure of this formula, a measured one (COD 4000813) in space group I4_1/amd.", "At its size, the gap in r²SCAN is typically 20 to 40% too narrow, by our tests, and can be under half the real one."]}, "run_times": {"this_property": ["Our DFT code, r²SCAN single point (10 atoms, 50 k-points): 3 s on 4 vCPUs (AMD EPYC 9R45).", "Our DFT code, HSE06 single point with band energies (10 atoms, 4×4×4 k-mesh, bands at 2 k-points): 26 s on 16 vCPUs (AMD EPYC).", "Our DFT code, r²SCAN single point with band energies (10 atoms, 108 k-points, bands at 4 k-points): 4 s on 4 vCPUs (AMD EPYC 9R45).", "Our DFT code, r²SCAN DFPT Γ-point phonons, permittivity and Born charges with their ground state (10 atoms, 100 k-points, 8×8×8 k-mesh for the density and further k-points of its own for the field's response): 2.5 min on 4 vCPUs (Intel Xeon 6975P-C).", "pydefect, finite-size charge corrections, 10 runs: 2 to 3 s each on 4 vCPUs (AMD EPYC), summing to 26 s.", "Its runs, timed or not, include those on the perfect crystal, and any on an element, but not those behind its hull of competing phases."]}}